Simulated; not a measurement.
{"formula": "Cu6AuGe2", "space_group": "P-62m", "property": "relaxed structure and formation energy", "method": {"name": "r²SCAN", "program": "dft", "known_error": "On alloys and other crystals with few anions or none in our tests, it missed measured formation enthalpies by 0.05 eV per atom and volumes by 1.5% on average. Its competing phases and elements may have used any of our builds. Put on one zero, their energies agreed within 0.13 meV per atom in nine of ten, but about one magnetic run in fifty ended in another state."}, "notes": ["A learned potential took the relaxation's first steps, and DFT finished it. No distortion of lower symmetry was looked for, except any that an order of spins or orbitals brings, so the crystal may be unstable against one.", "The values with spin–orbit coupling rest on a further run, with no atom moved. All the others leave it out.", "The hull is built from a list of measured and predicted phases of these elements, in the same method. Most of those were relaxed by a learned potential and then loosely by DFT, which in a few left the potential's cell as it was.", "In our tests the cohesive energies of 22 transition metals missed by 0.4 eV per atom on average, and a compound carries its elements' errors in proportion.", "The states at the Fermi level are averaged over about 0.1 eV.", "A label such as Cu1 counts that element's sites, in the structure's order.", "The formation energy is relative to fcc Cu, fcc Au and diamond Ge.", "Our list of phases has no other structure of this formula, so none was compared."], "values": {"formation_energy_eV_per_atom": 0.079, "energy_above_hull_meV_per_atom": 97, "cohesive_energy_eV_per_atom": 3.76, "band_gap_eV": 0.0, "states_at_fermi_level_per_eV_per_atom": 0.26, "unenhanced_sommerfeld_coefficient_mJ_per_K2_per_mol_of_atoms": 0.62, "density_g_per_cm3": 9.99, "volume_Å3_per_atom": 13.36, "magnetic_order": "none", "formation_energy_with_spin_orbit_eV_per_atom": 0.074, "band_gap_with_spin_orbit_eV": 0.0, "states_at_fermi_level_with_spin_orbit_per_eV_per_atom": 0.27, "dimensions_of_bonding": 3, "is_polar": false, "nearest_neighbours_Å": {"Cu–Ge": 2.44, "Cu–Cu": 2.62, "Cu–Au": 2.64}, "neighbours": {"Cu1": "8 Cu (2 at 2.62, 2 at 2.72 and 4 at 2.82 Å), 1 Au at 2.64 Å and 4 Ge at 2.64 Å", "Cu2": "2 Ge at 2.44 Å, 8 Cu (2 at 2.62, 2 at 2.72 and 4 at 2.82 Å) and 2 Au at 2.64 Å [anticuboctahedron]", "Au": "9 Cu at 2.64 Å and 2 Au at 2.72 Å", "Ge": "9 Cu (3 at 2.44 and 6 at 2.64 Å) and 2 Ge at 2.72 Å"}, "lowest_mixture_of_other_formulas": [{"formula": "Cu3Au", "space_group": "Pm-3m", "share_of_atoms": 0.444, "formation_energy_eV_per_atom": -0.041, "structure_is_from": "the Materials Project"}, {"formula": "Cu", "share_of_atoms": 0.333}, {"formula": "Ge", "share_of_atoms": 0.222}], "energy_above_that_mixture_meV_per_atom": 97}, "structure": {"cell": {"a": 7.144, "c": 2.721}, "sites": [["Cu", "3f", 0.3695, 0, 0], ["Cu", "3g", 0.683, 0, 0.5], ["Au", "1a", 0, 0, 0], ["Ge", "2d", "1/3", "2/3", 0.5]], "relaxed_in": "r²SCAN", "before_relaxation": {"source": "a calculated one from the Alexandria database", "space_group": "P-62m", "cell": {"a": 7.246, "c": 2.748}, "sites": [["Cu", "3f", 0.3686, 0, 0], ["Cu", "3g", 0.683, 0, 0.5], ["Au", "1a", 0, 0, 0], ["Ge", "2d", "1/3", "2/3", 0.5]]}}, "notes_on_the_results": {"notes": ["No lower state came from starting with parallel spins."]}, "run_times": {"relaxation_and_ground_state": ["The learned potential PET-MAD, first guess at the structure, which DFT may not use (9 atoms): 11 s on 4 vCPUs (Intel Xeon).", "r²SCAN single point, 5 runs (9 atoms): from 9 s (325 k-points, light settings) to 31 s (325 k-points, spin-polarised, light settings) on 4 vCPUs, summing to 90 s.", "r²SCAN relaxation (9 atoms, 378 k-points, 7 steps): 53 s on 4 vCPUs (Intel Xeon).", "r²SCAN single point with band energies (9 atoms, 504 k-points, bands at 168 k-points): 60 s on 4 vCPUs (Intel Xeon).", "r²SCAN single point with density of states (9 atoms, 176 k-points, 1,408-point k-mesh for the density of states): 20 s on 4 vCPUs (AMD EPYC).", "r²SCAN+SOC single point with density of states (9 atoms, 176 k-points, 1,408-point k-mesh for the density of states): 30 s on 16 vCPUs (AMD EPYC).", "Together these used 24 vCPU-minutes."]}}